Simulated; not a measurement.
{"series": "Core levels of the products of the adsorption of Zr(NMe2)4 on the hydroxylated (100) faces of Si and Ge", "what_changes": "the share of Ge", "about": "These values are gathered from the members' own records, and the series may have further members that aren't given here. A pair of members is compared in the methods that have both. The methods disagree on it if two put it in opposite orders, each by more than any stated margin, and it's otherwise too close to tell if one is within that margin. Signs are counted likewise. A percentage is null where the mean size is within the margin. Agreement between methods doesn't show that they're right.", "quantities": [{"quantity": "Zr 3d5/2 binding energy from the clean face's vacuum level, in eV", "methods_and_checks": ["Plane-wave PAW DFT in VASP 6.6.1, as the difference of total energies with and without a core hole, corrected on a surface for the hole's periodic images. Each functional takes the same structure, which r²SCAN+rVV10 in our DFT code relaxed, mostly from a learned potential's proposal. Each element's binding energies are tied to one measured line, so the functionals' agreement on their size shows little, and it's their changes between members that test them. The runs have a frozen core, and on our test molecules r²SCAN's 2p shifts of Al, Si, P and S were on average 6 to 7% larger than all-electron PySCF's, by up to 0.6 eV, and some metals' were off by as large a share or more. A small shift whose initial- and final-state parts nearly cancel can be off by a larger one. A member with unlike atoms of an element gives the sort that its note names. Unless the quantity names an element, that atom can be of another element from one member to the next, as the one that binds comes first. Outside metals each face has its own zero, its vacuum level, so a change of binding energy between faces includes that of their potentials, and spectra wouldn't show it as it stands. Members can differ in their site and coverage, and their own records have the known errors."], "members": [{"member": "Si(100)-(2×1), with one OH and one H on each dimer, and every OH on the same side of the row", "note": "3d5/2 of Zr in C8H25N4Zr, bonded to 4 N, and to O of the surface; its own record has a doubt; its sort is unchecked against measurements. Its energy was slow to settle, probably as electrons drifted into a level that the hole pulls down, so every functional's value may include some or all of that transfer.", "r²SCAN": 185.1, "HSE06": 185.12, "PBEsol": 184.76}, {"member": "Si₀.₅Ge₀.₅(100), with OH on each dimer's Si and H on its Ge, on alternate sides of the row", "note": "3d5/2 of Zr in C8H25N4Zr, bonded to 4 N, and to O of the surface; its own record has a doubt; its sort is unchecked against measurements. Its energy was slow to settle, probably as electrons drifted into a level that the hole pulls down, so every functional's value may include some or all of that transfer.", "HSE06": 184.93, "PBEsol": 184.58}]}, {"quantity": "shift from free Zr(NMe2)4's Zr bonded to 4 N, in eV", "methods_and_checks": ["Plane-wave PAW DFT in VASP 6.6.1, as the difference of total energies with and without a core hole, corrected on a surface for the hole's periodic images. Each functional takes the same structure, which r²SCAN+rVV10 in our DFT code relaxed, mostly from a learned potential's proposal. Each element's binding energies are tied to one measured line, so the functionals' agreement on their size shows little, and it's their changes between members that test them. The runs have a frozen core, and on our test molecules r²SCAN's 2p shifts of Al, Si, P and S were on average 6 to 7% larger than all-electron PySCF's, by up to 0.6 eV, and some metals' were off by as large a share or more. A small shift whose initial- and final-state parts nearly cancel can be off by a larger one. A member with unlike atoms of an element gives the sort that its note names. Unless the quantity names an element, that atom can be of another element from one member to the next, as the one that binds comes first. Outside metals each face has its own zero, its vacuum level, so a change of binding energy between faces includes that of their potentials, and spectra wouldn't show it as it stands. Members can differ in their site and coverage, and their own records have the known errors."], "members": [{"member": "Si(100)-(2×1), with one OH and one H on each dimer, and every OH on the same side of the row", "note": "3d5/2 of Zr in C8H25N4Zr, bonded to 4 N, and to O of the surface; counted from free Zr(NMe2)4's Zr bonded to 4 N; its own record has a doubt; its sort is unchecked against measurements. Its energy was slow to settle, probably as electrons drifted into a level that the hole pulls down, so every functional's value may include some or all of that transfer.", "r²SCAN": -0.12, "HSE06": -0.1, "PBEsol": -0.17}, {"member": "Si₀.₅Ge₀.₅(100), with OH on each dimer's Si and H on its Ge, on alternate sides of the row", "note": "3d5/2 of Zr in C8H25N4Zr, bonded to 4 N, and to O of the surface; counted from free Zr(NMe2)4's Zr bonded to 4 N; its own record has a doubt; its sort is unchecked against measurements. Its energy was slow to settle, probably as electrons drifted into a level that the hole pulls down, so every functional's value may include some or all of that transfer.", "HSE06": -0.29, "PBEsol": -0.35}]}, {"quantity": "N 1s binding energy from the clean face's vacuum level, in eV", "methods_and_checks": ["Plane-wave PAW DFT in VASP 6.6.1, as the difference of total energies with and without a core hole, corrected on a surface for the hole's periodic images. Each functional takes the same structure, which r²SCAN+rVV10 in our DFT code relaxed, mostly from a learned potential's proposal. Each element's binding energies are tied to one measured line, so the functionals' agreement on their size shows little, and it's their changes between members that test them. The runs have a frozen core, and on our test molecules r²SCAN's 2p shifts of Al, Si, P and S were on average 6 to 7% larger than all-electron PySCF's, by up to 0.6 eV, and some metals' were off by as large a share or more. A small shift whose initial- and final-state parts nearly cancel can be off by a larger one. A member with unlike atoms of an element gives the sort that its note names. Unless the quantity names an element, that atom can be of another element from one member to the next, as the one that binds comes first. Outside metals each face has its own zero, its vacuum level, so a change of binding energy between faces includes that of their potentials, and spectra wouldn't show it as it stands. Members can differ in their site and coverage, and their own records have the known errors."], "members": [{"member": "Si(100)-(2×1), with one OH and one H on each dimer, and every OH on the same side of the row", "note": "1s of N in C8H25N4Zr, bonded to H, 2 C and Zr; its own record has a doubt; its sort is unchecked against measurements", "r²SCAN": 404.29, "HSE06": 404.39, "PBEsol": 404.31}, {"member": "Si₀.₅Ge₀.₅(100), with OH on each dimer's Si and H on its Ge, on alternate sides of the row", "note": "1s of N in C8H25N4Zr, bonded to 2 C and Zr; its sort is unchecked against measurements", "r²SCAN": 402.11, "HSE06": 402.14, "PBEsol": 402.24}], "agreement": {"margin": 0.1, "all methods": {"on_each_member's_sign": {"agree": 2, "disagree": 0}, "on_each_pair's_order": {"agree": 1, "disagree": 0}}, "HSE06 against r²SCAN": {"on_each_member's_sign": {"agree": 2, "disagree": 0}, "on_each_pair's_order": {"agree": 1, "disagree": 0}, "mean_difference": 0.065, "mean_absolute_difference_as_percent_of_the_mean_size": 0.0, "mean_absolute_difference_in_changes_between_members_as_percent_of_their_mean_size": 3.2}, "PBEsol against r²SCAN": {"on_each_member's_sign": {"agree": 2, "disagree": 0}, "on_each_pair's_order": {"agree": 1, "disagree": 0}, "mean_difference": 0.075, "mean_absolute_difference_as_percent_of_the_mean_size": 0.0, "mean_absolute_difference_in_changes_between_members_as_percent_of_their_mean_size": 5.0}}}, {"quantity": "shift from free Zr(NMe2)4's N bonded to 2 C and Zr, in eV", "methods_and_checks": ["Plane-wave PAW DFT in VASP 6.6.1, as the difference of total energies with and without a core hole, corrected on a surface for the hole's periodic images. Each functional takes the same structure, which r²SCAN+rVV10 in our DFT code relaxed, mostly from a learned potential's proposal. Each element's binding energies are tied to one measured line, so the functionals' agreement on their size shows little, and it's their changes between members that test them. The runs have a frozen core, and on our test molecules r²SCAN's 2p shifts of Al, Si, P and S were on average 6 to 7% larger than all-electron PySCF's, by up to 0.6 eV, and some metals' were off by as large a share or more. A small shift whose initial- and final-state parts nearly cancel can be off by a larger one. A member with unlike atoms of an element gives the sort that its note names. Unless the quantity names an element, that atom can be of another element from one member to the next, as the one that binds comes first. Outside metals each face has its own zero, its vacuum level, so a change of binding energy between faces includes that of their potentials, and spectra wouldn't show it as it stands. Members can differ in their site and coverage, and their own records have the known errors."], "members": [{"member": "Si(100)-(2×1), with one OH and one H on each dimer, and every OH on the same side of the row", "note": "1s of N in C8H25N4Zr, bonded to H, 2 C and Zr; counted from free Zr(NMe2)4's N bonded to 2 C and Zr; its own record has a doubt; its sort is unchecked against measurements", "r²SCAN": 1.45, "HSE06": 1.51, "PBEsol": 1.3}, {"member": "Si₀.₅Ge₀.₅(100), with OH on each dimer's Si and H on its Ge, on alternate sides of the row", "note": "1s of N in C8H25N4Zr, bonded to 2 C and Zr; counted from free Zr(NMe2)4's N bonded to 2 C and Zr; its sort is unchecked against measurements", "r²SCAN": -0.73, "HSE06": -0.74, "PBEsol": -0.77}], "agreement": {"margin": 0.1, "all methods": {"on_each_member's_sign": {"agree": 2, "disagree": 0}, "on_each_pair's_order": {"agree": 1, "disagree": 0}}, "HSE06 against r²SCAN": {"on_each_member's_sign": {"agree": 2, "disagree": 0}, "on_each_pair's_order": {"agree": 1, "disagree": 0}, "mean_difference": 0.025, "mean_absolute_difference_as_percent_of_the_mean_size": 3.2, "mean_absolute_difference_in_changes_between_members_as_percent_of_their_mean_size": 3.2}, "PBEsol against r²SCAN": {"on_each_member's_sign": {"agree": 2, "disagree": 0}, "on_each_pair's_order": {"agree": 1, "disagree": 0}, "mean_difference": -0.095, "mean_absolute_difference_as_percent_of_the_mean_size": 8.7, "mean_absolute_difference_in_changes_between_members_as_percent_of_their_mean_size": 5.0}}}, {"quantity": "C 1s binding energy from the clean face's vacuum level, in eV", "methods_and_checks": ["Plane-wave PAW DFT in VASP 6.6.1, as the difference of total energies with and without a core hole, corrected on a surface for the hole's periodic images. Each functional takes the same structure, which r²SCAN+rVV10 in our DFT code relaxed, mostly from a learned potential's proposal. Each element's binding energies are tied to one measured line, so the functionals' agreement on their size shows little, and it's their changes between members that test them. The runs have a frozen core, and on our test molecules r²SCAN's 2p shifts of Al, Si, P and S were on average 6 to 7% larger than all-electron PySCF's, by up to 0.6 eV, and some metals' were off by as large a share or more. A small shift whose initial- and final-state parts nearly cancel can be off by a larger one. A member with unlike atoms of an element gives the sort that its note names. Unless the quantity names an element, that atom can be of another element from one member to the next, as the one that binds comes first. Outside metals each face has its own zero, its vacuum level, so a change of binding energy between faces includes that of their potentials, and spectra wouldn't show it as it stands. Members can differ in their site and coverage, and their own records have the known errors."], "members": [{"member": "Si(100)-(2×1), with one OH and one H on each dimer, and every OH on the same side of the row", "note": "1s of C in C8H25N4Zr, bonded to 3 H and N; its own record has a doubt; its sort is unchecked against measurements", "r²SCAN": 290.14, "HSE06": 290.17, "PBEsol": 290.08}, {"member": "Si₀.₅Ge₀.₅(100), with OH on each dimer's Si and H on its Ge, on alternate sides of the row", "note": "1s of C in C8H25N4Zr, bonded to 3 H and N; its sort is unchecked against measurements", "r²SCAN": 290.33, "HSE06": 290.37, "PBEsol": 290.25}], "agreement": {"margin": 0.1, "all methods": {"on_each_member's_sign": {"agree": 2, "disagree": 0}, "on_each_pair's_order": {"agree": 1, "disagree": 0}}, "HSE06 against r²SCAN": {"on_each_member's_sign": {"agree": 2, "disagree": 0}, "on_each_pair's_order": {"agree": 1, "disagree": 0}, "mean_difference": 0.035, "mean_absolute_difference_as_percent_of_the_mean_size": 0.0, "mean_absolute_difference_in_changes_between_members_as_percent_of_their_mean_size": 5.3}, "PBEsol against r²SCAN": {"on_each_member's_sign": {"agree": 2, "disagree": 0}, "on_each_pair's_order": {"agree": 1, "disagree": 0}, "mean_difference": -0.07, "mean_absolute_difference_as_percent_of_the_mean_size": 0.0, "mean_absolute_difference_in_changes_between_members_as_percent_of_their_mean_size": 10.5}}}, {"quantity": "shift from free Zr(NMe2)4's C bonded to 3 H and N, in eV", "methods_and_checks": ["Plane-wave PAW DFT in VASP 6.6.1, as the difference of total energies with and without a core hole, corrected on a surface for the hole's periodic images. Each functional takes the same structure, which r²SCAN+rVV10 in our DFT code relaxed, mostly from a learned potential's proposal. Each element's binding energies are tied to one measured line, so the functionals' agreement on their size shows little, and it's their changes between members that test them. The runs have a frozen core, and on our test molecules r²SCAN's 2p shifts of Al, Si, P and S were on average 6 to 7% larger than all-electron PySCF's, by up to 0.6 eV, and some metals' were off by as large a share or more. A small shift whose initial- and final-state parts nearly cancel can be off by a larger one. A member with unlike atoms of an element gives the sort that its note names. Unless the quantity names an element, that atom can be of another element from one member to the next, as the one that binds comes first. Outside metals each face has its own zero, its vacuum level, so a change of binding energy between faces includes that of their potentials, and spectra wouldn't show it as it stands. Members can differ in their site and coverage, and their own records have the known errors."], "members": [{"member": "Si(100)-(2×1), with one OH and one H on each dimer, and every OH on the same side of the row", "note": "1s of C in C8H25N4Zr, bonded to 3 H and N; counted from free Zr(NMe2)4's C bonded to 3 H and N (the mean of 8 such atoms, at 290.89 eV in r²SCAN, which lie from 290.81 to 290.98); its own record has a doubt; its sort is unchecked against measurements", "r²SCAN": -0.76, "HSE06": -0.75, "PBEsol": -0.79}, {"member": "Si₀.₅Ge₀.₅(100), with OH on each dimer's Si and H on its Ge, on alternate sides of the row", "note": "1s of C in C8H25N4Zr, bonded to 3 H and N; counted from free Zr(NMe2)4's C bonded to 3 H and N (the mean of 8 such atoms, at 290.89 eV in r²SCAN, which lie from 290.81 to 290.98); its sort is unchecked against measurements", "r²SCAN": -0.56, "HSE06": -0.55, "PBEsol": -0.62}], "agreement": {"margin": 0.1, "all methods": {"on_each_member's_sign": {"agree": 2, "disagree": 0}, "on_each_pair's_order": {"agree": 1, "disagree": 0}}, "HSE06 against r²SCAN": {"on_each_member's_sign": {"agree": 2, "disagree": 0}, "on_each_pair's_order": {"agree": 1, "disagree": 0}, "mean_difference": 0.01, "mean_absolute_difference_as_percent_of_the_mean_size": 1.5, "mean_absolute_difference_in_changes_between_members_as_percent_of_their_mean_size": 0.0}, "PBEsol against r²SCAN": {"on_each_member's_sign": {"agree": 2, "disagree": 0}, "on_each_pair's_order": {"agree": 1, "disagree": 0}, "mean_difference": -0.045, "mean_absolute_difference_as_percent_of_the_mean_size": 6.8, "mean_absolute_difference_in_changes_between_members_as_percent_of_their_mean_size": 15.0}}}]}